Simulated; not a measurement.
{"formula": "Ba7Pd5", "space_group": "C2/m", "property": "Bader charges", "method": {"name": "r²SCAN, with Bader's analysis of the density", "program": "our DFT code", "known_error": "In our tests on over 100 crystals, our DFT code's and VASP's mean charges of an element differed by 0.01 e in the median, and by about 0.3 e at most, in perchlorates, where our DFT code's match a calculation with all the electrons."}, "notes": ["Sites are numbered by element in the order of the structure's list, and are given only where an element's atoms differ by 0.05 e or more.", "A Bader charge is not an oxidation state: in a salt it's usually smaller, and in an alloy it also counts how the atoms share the space.", "Our own script averages the atoms' charges, and gives any maximum of the density on a bond between two like atoms of a non-metal or metalloid to those atoms.", "Electrons between the atoms, as in an electride, count as an atom's unless the density has a maximum there."], "values": {"mean_charges_e": {"Ba": 1.08, "Pd": -1.52}, "charges_of_unlike_sites_e": {"Pd1": -1.51, "Pd2": -1.57, "Pd3": -1.48}, "mean_basin_volumes_Å3": {"Ba": 33.2, "Pd": 42.0}}, "structure": {"cell": {"a": 15.04, "b": 4.475, "c": 13.631, "beta": 105.46}, "sites": [["Ba", "2a", 0, 0, 0], ["Ba", "4i", 0.1555, 0, 0.5513], ["Ba", "4i", 0.2398, 0, 0.8579], ["Ba", "4i", 0.4618, 0, 0.7155], ["Pd", "2d", 0, 0.5, 0.5], ["Pd", "4i", 0.1938, 0, 0.3114], ["Pd", "4i", 0.3839, 0, 0.0742]], "relaxed_in": "r²SCAN", "starting_structure": "a calculated one from the Alexandria database"}, "ground_state": {"method": "r²SCAN", "program": "our DFT code", "energy_above_hull_meV_per_atom": 38, "magnetic_order": "none"}, "run_times": {"this_property": ["Our DFT code, r²SCAN single point with Bader charges (12 atoms, 225 k-points): 18 s on 16 vCPUs (AMD EPYC)."]}}